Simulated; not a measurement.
{"formula": "GaCrF5", "space_group": "Immm", "property": "infrared spectrum", "method": {"name": "r²SCAN+U (U = 1 eV on Cr), from the harmonic vibrations at Γ and the Born charges, with those charges from Berry phases, and with the electronic permittivity in HSE06", "program": "dft", "known_error": "In our tests of r²SCAN on 200 measured infrared and Raman lines of 41 crystals, half of the frequencies were within 1.6% and nine in ten within 7%, soft ones worst, but no intensity was compared with a measurement; none of those tests was on a magnet."}, "notes": ["In our tests HSE06's electronic permittivity was 5% below the measured one in MnO, and 7 to 25% below PBEsol+U's in four oxides.", "By symmetry, the optical modes are 2Ag + B1g + B2g + 2B3g, seen in Raman spectra alone; and 4B1u + 4B2u + 4B3u, seen in infrared spectra alone.", "Only a few kinds of bond are examined in naming a mode's motion, so it may also stretch others.", "The magnetic order has less symmetry than the atoms, and the modes are averaged over its domains, so any splitting that it causes is left out.", "The lines are at their harmonic, transverse frequencies, and a negative one is imaginary. Stability away from Γ wasn't calculated. Intensities are areas, averaged over directions and for a mole of the formula as it's written. A relative one has the largest as 100, and is null where symmetry forbids the line. Brackets give the direction of the field that is absorbed. Only the main shares of the kinetic energy are given.", "The remaining notes are on the crystal's structure and ground state.", "In our tests on five chlorides and bromides, the gap in r²SCAN with a U was up to 1.5 eV too narrow. We have tested no fluoride, whose gap may be several eV too narrow.", "r²SCAN+U can choose the wrong magnetic order, or give one to a crystal that really has none."], "caution": "Some of these results are doubtful; see the notes after them.", "values": {"infrared_active_lines": 12, "strongest_line_cm-1": null, "as_calculated_for_the_unstable_structure": {"strongest_line_cm-1": 586, "its_intensity_km_per_mol": 597, "total_intensity_km_per_mol": 1935, "highest_polar_longitudinal_frequency_cm-1": 717, "lines": [{"frequency_cm-1": -52, "symmetry": "B1g", "relative_intensity": null, "raman_active": true, "kinetic_energy": "F 100%", "motion": "stretches Cr–F"}, {"frequency_cm-1": -37, "symmetry": "B3g", "relative_intensity": null, "raman_active": true, "kinetic_energy": "F 100%"}, {"frequency_cm-1": 117, "symmetry": "B2u (∥ b)", "relative_intensity": 23, "raman_active": false, "kinetic_energy": "F 57%, Cr 43%"}, {"frequency_cm-1": 159, "symmetry": "B3u (∥ a)", "relative_intensity": 2, "raman_active": false, "kinetic_energy": "Cr 59%, Ga 25%, F 17%"}, {"frequency_cm-1": 168, "symmetry": "B2u (∥ b)", "relative_intensity": 12, "raman_active": false, "kinetic_energy": "F 83%"}, {"frequency_cm-1": 169, "symmetry": "B2g", "relative_intensity": null, "raman_active": true, "kinetic_energy": "F 100%"}, {"frequency_cm-1": 186, "symmetry": "B1u (∥ c)", "relative_intensity": 0, "raman_active": false, "kinetic_energy": "F 98%"}, {"frequency_cm-1": 189, "symmetry": "B3u (∥ a)", "relative_intensity": 11, "raman_active": false, "kinetic_energy": "F 76%, Ga 24%"}, {"frequency_cm-1": 242, "symmetry": "B1u (∥ c)", "relative_intensity": 31, "raman_active": false, "kinetic_energy": "F 73%, Ga 18%"}, {"frequency_cm-1": 265, "symmetry": "B3g", "relative_intensity": null, "raman_active": true, "kinetic_energy": "F 100%"}, {"frequency_cm-1": 269, "symmetry": "B2u (∥ b)", "relative_intensity": 3, "raman_active": false, "kinetic_energy": "F 42%, Ga 39%, Cr 19%"}, {"frequency_cm-1": 278, "symmetry": "B3u (∥ a)", "relative_intensity": 54, "raman_active": false, "kinetic_energy": "F 75%, Cr 17%", "motion": "stretches Cr–F"}, {"frequency_cm-1": 349, "symmetry": "B1u (∥ c)", "relative_intensity": 0, "raman_active": false, "kinetic_energy": "Cr 52%, Ga 45%"}, {"frequency_cm-1": 459, "symmetry": "Ag", "relative_intensity": null, "raman_active": true, "kinetic_energy": "F 100%", "motion": "stretches Ga–F and Cr–F"}, {"frequency_cm-1": 472, "symmetry": "B2u (∥ b)", "relative_intensity": 49, "raman_active": false, "kinetic_energy": "F 74%, Ga 26%", "motion": "stretches Ga–F"}, {"frequency_cm-1": 586, "symmetry": "B1u (∥ c)", "relative_intensity": 100, "raman_active": false, "kinetic_energy": "F 82%", "motion": "stretches Cr–F and Ga–F"}, {"frequency_cm-1": 616, "symmetry": "B3u (∥ a)", "relative_intensity": 36, "raman_active": false, "kinetic_energy": "F 89%", "motion": "stretches Ga–F"}, {"frequency_cm-1": 616, "symmetry": "Ag", "relative_intensity": null, "raman_active": true, "kinetic_energy": "F 100%", "motion": "stretches Ga–F and Cr–F"}]}}, "structure": {"cell": {"a": 3.749, "b": 6.281, "c": 7.639}, "sites": [["Ga", "2a", 0, 0, 0], ["Cr", "2c", 0.5, 0.5, 0], ["F", "2b", 0, 0.5, 0.5], ["F", "4g", 0, 0.2997, 0], ["F", "4i", 0, 0, 0.2456]], "relaxed_in": "r²SCAN+U (U = 1 eV on Cr)", "starting_structure": "a calculated one from the Alexandria database"}, "ground_state": {"method": "r²SCAN+U", "program": "dft", "energy_above_hull_meV_per_atom": 60, "magnetic_order": "antiferromagnetic"}, "notes_on_the_results": {"notes": ["No line or strength counts as a value, since the structure is unstable.", "The Born charges, as means over directions and each element's atoms, are 3.26 for Ga, 2.31 for Cr and −1.11 for F. A line's dipole needn't follow from the mean Born charges, since their principal values run from −2.06 to −0.62 for F.", "An imaginary frequency means that in r²SCAN+U the crystal would distort along that vibration. Moving the atoms along the vibration at 52i cm⁻¹ would lower the space group to C2/m."]}, "run_times": {"this_property": ["r²SCAN+U finite-difference Γ-point phonons with their ground state (14 atoms, 100 k-points, spin-polarised): 80 s on 16 vCPUs (AMD EPYC).", "r²SCAN+U single point with Berry-phase polarisation, 15 runs (14 atoms, 144 k-points, spin-polarised): 5 to 29 s each on 16 vCPUs, summing to 3.1 min.", "HSE06 single point (14 atoms, 30 k-points, spin-polarised): 60 s on 16 vCPUs (AMD EPYC).", "HSE06 DFPT permittivity and Born charges with their ground state (14 atoms, 30 k-points, further k-points of its own for the field's response, spin-polarised): 3.1 min on 16 vCPUs (AMD EPYC).", "Together these used 2.3 vCPU-hours."]}}